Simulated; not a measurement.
{"formula": "K2LiSbS4", "space_group": "I-42m", "property": "spin–orbit splittings at the band edges", "method": {"name": "r²SCAN with spin–orbit coupling", "program": "dft", "known_error": "In our tests on 11 semiconductors with no atom heavier than tellurium, r²SCAN's split-off energies were typically 5% under the measured ones (in Carrier and Wei, arXiv:cond-mat/0403409), while its gaps are usually too narrow, and its spin splittings have had only one test against measurement (Sakano et al., arXiv:1205.3005)."}, "notes": ["The bands, and so the gap, were made self-consistent with spin–orbit coupling, with no atom moved.", "Coordinates of k are in the reciprocal axes of the conventional cell.", "The remaining notes are on the crystal's structure and ground state.", "The gap in r²SCAN+rVV10 is typically 20 to 30% too narrow, by our tests."], "structure": {"cell": {"a": 7.709, "c": 6.563}, "sites": [["K", "4c", 0, 0.5, 0], ["Li", "2a", 0, 0, 0], ["Sb", "2b", 0, 0, 0.5], ["S", "8i", 0.1673, 0.1673, 0.2739]], "relaxed_in": "r²SCAN+rVV10", "starting_structure": "a calculated one from the Alexandria database"}, "values": {"r²SCAN_gap_without_the_coupling_eV": 2.78, "r²SCAN_gap_with_the_coupling_eV": 2.77, "valence_top_at": "zone-boundary point k = (1, 0, 0)", "conduction_bottom_at": "zone-boundary point k = (1, 0, 0)", "valence_spin_splitting_meV": 0, "valence_spin_splitting_coefficient_α_eV_Å": "under 0.05", "conduction_spin_splitting_meV": 0, "conduction_spin_splitting_coefficient_α_eV_Å": "under 0.05"}, "ground_state": {"method": "r²SCAN+rVV10", "program": "dft", "energy_above_hull_meV_per_atom": 8, "magnetic_order": "none"}, "notes_on_the_results": {"notes": ["Without the coupling, the valence edge at the zone-boundary point k = (1, 0, 0) has three levels within 79 meV. With it, the second pair of levels there lies 26 meV lower than the first, and the third 98 meV lower. The closest fit to one threefold level has a split-off energy of 43 meV. That doesn't count as a value, since unrelated levels can fit so small an energy by chance.", "Without the coupling, the conduction edge isn't a threefold level that lies clear of the other bands, so it gets no split-off energy.", "Spins at the valence edge: the band's two branches lie within 1 meV of each other. Near the zone-boundary point k = (1, 0, 0) they have no splitting that is linear in k, or one with a coefficient under 0.05 eV Å. The fit gives about 0.017, which is too small to be resolved here.", "Spins at the conduction edge: the band's two branches lie within 1 meV of each other. Near the zone-boundary point k = (1, 0, 0) they have no splitting that is linear in k, or one with a coefficient under 0.05 eV Å. The fit gives about 0.005, which is too small to be resolved here."]}, "run_times": {"this_property": ["r²SCAN single point, 2 runs (8 atoms): 9 s (45 k-points) and 11 s (192 k-points) on 4 vCPUs (Intel Xeon).", "r²SCAN single point with band energies, 2 runs (8 atoms, 45 k-points): 10 s (bands at 13 k-points) and 18 s (bands at 36 k-points) on 4 vCPUs (Intel Xeon).", "r²SCAN+SOC single point with band energies (8 atoms, 45 k-points, with a search for the band edges over many further k-points): 19 s on 16 vCPUs (Intel Xeon).", "Together these used 8.3 vCPU-minutes."]}}